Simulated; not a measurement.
{"formula": "YBi3S6", "space_group": "P2_1/m", "property": "large polarons", "method": {"name": "r²SCAN+rVV10, by Fröhlich's model and Feynman's solution of it, from the band masses, the Born charges and the vibrations at Γ, with the response to a field in r²SCAN", "program": "dft", "known_error": "In our tests on six simple semiconductors and halides, the electrons' coupling lay within 20% of the value that follows from measurements in five (listed by Devreese, arXiv:cond-mat/0004497) and was half of it in CuCl (whose measured phonon we took from memory), and holes, edges of d or f bands and compounds of Pb, Bi or Po weren't tested."}, "notes": ["Spin–orbit coupling is left out. Where an edge is made of the levels of Bi, other than s levels, it can change that carrier's mass severalfold, and the other values change with the mass.", "Masses are in electron masses, at the polar phonons' energy from each band edge, and α is the Fröhlich coupling. The model leaves out short-range forces, which can trap a carrier whatever its α.", "Here k is in the reciprocal vectors of the cell that is given.", "The remaining notes are on the crystal's structure and ground state.", "Without spin–orbit coupling, the gap in r²SCAN+rVV10 of a compound of Pb, Bi or Po can be far wider than the real one, as it is in PbTe and Bi₂Te₃.", "With spin–orbit coupling a gap in r²SCAN+rVV10 is usually too narrow, so it needn't be nearer the real one than the gap without."], "caution": "Some of these results are doubtful; see the notes after them.", "values": {"electron_frohlich_coupling": 1.24, "electron_polaron_binding_meV": 35, "electron_polaron_mass_m_e": 0.67, "hole_frohlich_coupling": 1.75, "hole_polaron_binding_meV": 50, "hole_polaron_mass_m_e": 1.5, "mean_longitudinal_polar_phonon_meV": 28}, "structure": {"cell": {"a": 11.54, "b": 3.937, "c": 11.412, "beta": 104.89}, "sites": [["Y", "2e", 0.1848, 0.25, 0.0367], ["Bi", "2e", 0.334, 0.25, 0.4236], ["Bi", "2e", 0.589, 0.25, 0.1548], ["Bi", "2e", 0.9865, 0.25, 0.6936], ["S", "2e", 0.1174, 0.25, 0.4669], ["S", "2e", 0.254, 0.25, 0.8075], ["S", "2e", 0.5951, 0.25, 0.4167], ["S", "2e", 0.6198, 0.25, 0.9331], ["S", "2e", 0.7897, 0.25, 0.7707], ["S", "2e", 0.9598, 0.25, 0.1046]], "relaxed_in": "r²SCAN+rVV10", "starting_structure": "a calculated one from the Alexandria database"}, "ground_state": {"method": "r²SCAN+rVV10", "program": "dft", "energy_above_hull_meV_per_atom": 19, "magnetic_order": "none"}, "notes_on_the_results": {"notes": ["ε∞ is 9.65 and ε₀ is 33.9, and 1/ε∞ − 1/ε₀, as a mean over directions, is 0.0731. The longitudinal polar modes that screen most lie between 14 and 37 meV.", "Electrons, at the zone-boundary point k = (0.5, 0, 0): the conductivity mass is 0.52, and α uses ⟨√m⟩² = 0.55. Summed over the polar modes, α is 1.24, and with a mean phonon of 28 meV the length √(ħ/2mω) is 15.7 Å. The polaron is bound by 34.9 meV, and its mass is 0.67.", "Holes, at the zone-boundary point k = (0, 0, 0.5): the conductivity mass is 1.0, and α uses ⟨√m⟩² = 1.1. Summed over the polar modes, α is 1.75, and with a mean phonon of 28 meV the length √(ħ/2mω) is 11.0 Å. The polaron is bound by 50.3 meV, and its mass is 1.5. With the band's anisotropy, the coupling is taken to add to the polaron's mass as α = 1.98 would in a round band. By direction and band, the masses run from about 0.61 to 2.4 or more, so one mass stands for them only roughly.", "With so narrow a calculated gap, ε∞ and a light band's mass can be far off, and the polarons' values with them."]}, "run_times": {"this_property": ["r²SCAN+rVV10 finite-difference Γ-point phonons with their ground state (20 atoms, 36 k-points): 12 s on one H100 GPU.", "r²SCAN DFPT permittivity and Born charges with their ground state (20 atoms, 36 k-points, further k-points of its own for the field's response): 2.2 min on 4 vCPUs (Intel Xeon 6975P-C).", "r²SCAN+rVV10 single point with band energies, 2 runs (20 atoms, 20 k-points, bands at 105 k-points): 31 to 47 s each on 16 vCPUs (Intel Xeon).", "Together these used 30 vCPU-minutes and 12 s of an H100."]}}